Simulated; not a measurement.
{"guest": "Hf", "face": "tetragonal WSi₂(112)", "about": "Hf in place of W, from the face inwards. That bears on whether it gathers at the face of a growing film of WSi2, or is buried in it. The face was cut from the crystal with a = 3.23, c = 7.86 Å, with Si outermost. Its outer atoms shift off their symmetric places, in patterns that lie within 0.02 eV a cell of one another.", "method": "Plane-wave PAW DFT in VASP 6.6.1, with its usual datasets at 450 eV. rev-vdW-DF2 made the structures, from the proposals of the learned potential PET-MAD. RPBE, BEEF-vdW and r²SCAN+rVV10 are single points on those, with all lengths scaled to each one's own lattice. The face is an ideal one, in a small cell with no other defect, and energies are electronic unless they say otherwise. The slab is W20Si48, 10.4 Å thick with its lowest 20 atoms held, in a cell of 0.83 nm² by 24 Å. Its k-mesh is 3×2 shifted for structures and 4×4 shifted for energies, which are extrapolated from a Gaussian smearing of 0.2 eV, and have a dipole correction. The slab's runs have no spin, and each state was tested for a magnet from one start in rev-vdW-DF2. Against rev-vdW-DF2's, lengths are +0.5% in RPBE, +0.0% in BEEF-vdW, -0.6% in r²SCAN+rVV10. The guest is counted from solid Hf, and the atom that it replaces from solid W, which needn't be in equilibrium with this compound.", "search": "One W atom was replaced in each of 3 of its planes. At each site, PET-MAD relaxed 32 starts up to 1.5 Å off the site, and DFT the lowest one or two that stayed within 2.4 Å of it and left the other atoms on theirs. Any structure in which whole planes of the film had slid was set aside, even if lower, since these values are for the unfaulted film. The guest may be lower between the atoms, on top of the face, or where a neighbour has filled the site, none of which is sought here, and nor is any barrier.", "known_errors": ["Our check against measurements, mostly quoted ones, had only lone atoms in pure metals, with no halogen and only two on a lattice site. It added the interstitials' zero-point energies. For the deepest H's energy against the enthalpy of solution in the bulk, in 14 cases (H), rev-vdW-DF2 was off by a mean 0.11 eV (24% of their mean size), and by 21% in the changes between them, which met our mark. The first figure is 42% in RPBE, 52% in BEEF-vdW and 23% in r²SCAN+rVV10. For the face's state against the deepest, beside the enthalpy of segregation, in 15 cases (C, S, Si and H), rev-vdW-DF2 was off by a mean 0.29 eV (23% of their mean size), and by 56% in the changes between them, which missed our mark. The first figure is 25% in RPBE, 25% in BEEF-vdW and 30% in r²SCAN+rVV10. Those on a lattice site were off by 0.70 eV (50%) and 0.75 eV (79%), against measurements that we had marked beforehand as weak.", "In random samples, the differences between a case's states and tops moved by a mean 0.01 eV (1% of their mean size) and at most 0.10 eV, in 174 cases, with two more k-points each way in rev-vdW-DF2. Lone atoms' formation energies then moved by a mean 0.01 eV (1% of their mean size) and at most 0.14 eV, in 171 cases. The Bader charges' grid wasn't tested.", "Our DFT code, a second code with its own datasets, differed on the energies between states and tops by a mean 0.02 eV (1% of their mean size) and at most 0.14 eV, in 122 cases, and in r²SCAN+rVV10 by a mean 0.02 eV (1% of their mean size) and at most 0.15 eV, in 122 cases. It didn't repeat the formation energies.", "On lattice sites, a larger slab moved those differences in rev-vdW-DF2 by a mean 0.11 eV (13% of their mean size) and at most 0.53 eV, in 18 cases, and the formation energies by a mean 0.09 eV (5% of their mean size) and at most 0.59 eV, in 20 cases.", "Between the atoms, a larger slab moved those differences in rev-vdW-DF2 by a mean 0.08 eV (4% of their mean size) and at most 0.37 eV, in 9 cases, and the formation energies by a mean 0.05 eV (4% of their mean size) and at most 0.20 eV, in 9 cases.", "With three times the starts, on the same potential, 1 of 119 states and 1 of 15 tops were new or over 0.05 eV lower."], "sites": [{"site_under_the_outermost_atoms_Å": 1.2, "the_guest_lies": "in the site", "formation_energy_eV": {"rev-vdW-DF2": -0.26, "RPBE": -0.16, "BEEF-vdW": -0.15, "r²SCAN+rVV10": -0.18, "range": "0.11 eV, 59% of their mean size", "signs": "agree"}, "energy_over_that_at_5.1_Å_eV": {"rev-vdW-DF2": -0.54, "RPBE": -0.56, "BEEF-vdW": -0.55, "r²SCAN+rVV10": -0.68, "range": "0.14 eV, 24% of their mean size", "signs": "agree"}, "in_rev-vdW-DF2": {"move_off_the_site_Å": 0.29, "height_over_the_clean_face's_outermost_atoms_Å": -0.92, "nearest_neighbours_Å": {"Si": [2.65, 2.65, 2.65, 2.66, 2.68, 2.7, 2.72, 2.76, 2.81], "W": [3.35, 3.36]}, "bader_charge_e": 1.21, "largest_move_of_a_film_atom_Å": 0.26, "it_and_its_neighbours_Å": "Hf 0.00 0.00 -0.92; Si -0.07 -2.46 0.06; Si 2.37 -1.10 -0.45; Si -0.13 2.43 0.14; Si -2.38 -1.10 -0.47; Si 2.29 1.21 -1.63; Si -2.31 1.21 -1.61; Si -0.01 -2.23 -2.48; Si -0.01 2.29 -2.46; Si -0.01 0.03 -3.73; W 2.27 -1.09 -3.12; W -2.29 -1.09 -3.12"}}, {"site_under_the_outermost_atoms_Å": 3.1, "the_guest_lies": "in the site", "formation_energy_eV": {"rev-vdW-DF2": 0.02, "RPBE": 0.14, "BEEF-vdW": 0.13, "r²SCAN+rVV10": 0.14, "range": "0.12 eV, 112% of their mean size", "signs": "too near zero to tell"}, "energy_over_that_at_5.1_Å_eV": {"rev-vdW-DF2": -0.26, "RPBE": -0.26, "BEEF-vdW": -0.27, "r²SCAN+rVV10": -0.36, "range": "0.10 eV, 35% of their mean size", "signs": "agree"}, "in_rev-vdW-DF2": {"move_off_the_site_Å": 0.19, "height_over_the_clean_face's_outermost_atoms_Å": -2.95, "nearest_neighbours_Å": {"Si": [2.69, 2.7, 2.7, 2.71, 2.72, 2.73, 2.74, 2.76, 2.8, 2.84], "W": [3.08, 3.1, 3.29, 3.32]}, "bader_charge_e": 1.22, "largest_move_of_a_film_atom_Å": 0.7, "it_and_its_neighbours_Å": "Hf 0.00 0.00 -2.95; Si 2.37 -1.18 -2.49; Si 0.11 -2.39 -1.70; Si -2.30 1.14 -3.77; Si 2.32 1.14 -3.77; Si 0.02 2.29 -4.41; Si -2.42 -1.19 -2.54; Si 0.02 -2.30 -4.44; Si 0.02 2.37 -1.55; Si 0.02 -0.02 -5.75; Si 0.12 0.31 -0.13; W -2.27 1.12 -1.20; W 2.32 1.09 -1.20; W -2.24 -1.14 -5.08; W 2.28 -1.13 -5.09"}}, {"site_under_the_outermost_atoms_Å": 5.1, "the_guest_lies": "in the site", "formation_energy_eV": {"rev-vdW-DF2": 0.28, "RPBE": 0.4, "BEEF-vdW": 0.4, "r²SCAN+rVV10": 0.5, "range": "0.22 eV, 56% of their mean size", "signs": "agree"}, "in_rev-vdW-DF2": {"move_off_the_site_Å": 0.04, "height_over_the_clean_face's_outermost_atoms_Å": -5.07, "nearest_neighbours_Å": {"Si": [2.66, 2.66, 2.67, 2.68, 2.68, 2.68, 2.68, 2.68, 2.69, 2.7], "W": [3.2, 3.2, 3.21, 3.21]}, "bader_charge_e": 1.17, "largest_move_of_a_film_atom_Å": 0.14, "it_and_its_neighbours_Å": "Hf 0.00 0.00 -5.07; Si 0.00 0.01 -7.73; Si 0.00 -0.01 -2.41; Si 0.00 -2.30 -3.71; Si -2.32 -1.14 -4.37; Si -2.32 1.15 -5.75; Si 2.32 -1.15 -4.37; Si 2.33 1.15 -5.75; Si 0.00 2.31 -3.70; Si 0.00 2.30 -6.46; Si 0.00 -2.30 -6.48; W -2.27 1.13 -3.12; W 2.27 1.13 -3.12; W 2.28 -1.13 -7.03; W -2.28 -1.13 -7.03"}}], "run_times": ["rev-vdW-DF2 single points on a crystal at several volumes in VASP, 3 runs (1 to 3 atoms): 280 to 403 s each on 16 vCPUs (AMD EPYC, Intel Xeon).", "RPBE single points on a crystal at several volumes in VASP, 3 runs (1 to 3 atoms): 21 to 76 s each on 16 vCPUs (AMD EPYC, Intel Xeon).", "BEEF-vdW single points on a crystal at several volumes in VASP, 3 runs (1 to 3 atoms): 228 to 552 s each on 16 vCPUs (AMD EPYC, Intel Xeon).", "r²SCAN+rVV10 single points on a crystal at several volumes in VASP, 3 runs (1 to 3 atoms): 94 to 334 s each on 16 vCPUs (AMD EPYC, Intel Xeon).", "a search with the learned potential PET-MAD, 4 runs (68 atoms): 50 to 108 s each on 16 vCPUs (AMD EPYC, Intel Xeon).", "rev-vdW-DF2 relaxation of a slab in VASP, with the learned potential PET-MAD choosing the steps, 6 runs (68 atoms): 608 to 802 s each on 16 vCPUs (AMD EPYC, Intel Xeon).", "rev-vdW-DF2 single point on a slab in VASP, with Bader's charges by critic2, 4 runs (68 atoms): 570 to 941 s each on 16 vCPUs (AMD EPYC, Intel Xeon).", "RPBE, BEEF-vdW and r²SCAN+rVV10 single points on a slab in VASP, 4 runs (68 atoms): 1,703 to 3,207 s each on 16 vCPUs (AMD EPYC, Intel Xeon).", "rev-vdW-DF2 test for spin in VASP, 4 runs (68 atoms): 758 to 1,462 s each on 16 vCPUs (AMD EPYC)."]}